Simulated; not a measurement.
{"formula": "C", "space_group": "Fd-3m", "property": "self-trapping of a carrier as a small polaron", "of": {"carrier": "electron"}, "method": {"name": "r²SCAN supercell at one k-point, searched from several distortions in PBEsol, with the carrier's self-interaction avoided by taking its energy from an orbital of the distorted, neutral cell and its forces from a run with a twentieth of it, and corrected for the cell's size", "program": "VASP 6.6.1, with our DFT code for the permittivities, and pydefect 0.10.1 for the correction", "known_error": "In 34 cases in oxides and halides, of which only three were free holes, it agreed with measurement on whether a carrier traps itself."}, "notes": ["The remaining notes are on the crystal's structure and ground state.", "A real form can lie above another if it is made at high pressure or temperature. DFT can also misrank two forms, as r²SCAN puts rutile above anatase, and hcp Co above bcc.", "The gap in r²SCAN is typically 20 to 30% too narrow, by our tests."], "caution": "The crystal's structure or ground state is in some doubt; see the notes after the results.", "structure": {"origin_choice": 2, "cell": {"a": 3.56}, "sites": [["C", "8a", 0.125, 0.125, 0.125]], "relaxed_in": "r²SCAN", "starting_structure": "a measured one from the Crystallography Open Database"}, "values": {"trapping_energy_eV": 0.0}, "ground_state": {"method": "r²SCAN", "program": "our DFT code", "energy_above_hull_meV_per_atom": 113, "magnetic_order": "none"}, "notes_on_the_results": {"notes": ["The supercell has 128 atoms, and its images lie 10.1 Å apart. In that cell, at one mean-value k-point, away from Γ, VASP relaxed one starting distortion with PBEsol, and then with r²SCAN the lowest that stayed localised. In r²SCAN, at that k-point, the undistorted cell's lowest empty orbital is 100% on C, counting only what lies within spheres about the atoms, which would miss much of it if it is s-like.", "No self-trapped electron was found. Held on a bonded pair of C that were 1.54 Å apart, it costs 1.19 eV more than a free electron at the conduction-band bottom, and is on the verge of spreading out. So the trapping energy is given as 0. A large polaron, wider than the cell, isn't ruled out.", "The remaining notes are on the crystal's structure and ground state.", "Another structure of this formula, a measured one (COD 1200018) in space group R-3m, whose strongest bonds, judged by their lengths, form layers, lies 113 meV per atom below the crystal."]}, "run_times": {"this_property": ["Our DFT code, r²SCAN single point (2 atoms, 9×9×9 k-mesh): 3 s on 4 vCPUs (AMD EPYC).", "Our DFT code, r²SCAN DFPT Γ-point phonons, permittivity and Born charges with their ground state (2 atoms, 9×9×9 k-mesh, 9×9×9 k-mesh for the density and further k-points of its own for the field's response): 4 s on 4 vCPUs (AMD EPYC).", "pydefect, finite-size charge corrections, 2 runs: 2 to 4 s each on 4 vCPUs (AMD EPYC)."]}}